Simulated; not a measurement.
{"formula": "HfVFe4", "space_group": "F-43m", "property": "magnetic ground state among collinear orders", "method": {"name": "r²SCAN", "program": "dft", "known_error": "On metals of V to Ni other than oxides and halides in our tests, it told rightly whether a magnet has a net moment or is an antiferromagnet in 82 of 96, made strong magnets' net moments 14% too large on average, and gave moments to 13 of 22 that have no magnetic order. Its competing phases and elements may have used any of our builds. Put on one zero, their energies agreed within 0.13 meV per atom in nine of ten, but about one magnetic run in fifty ended in another state."}, "notes": ["The moments are spins alone, and a site's is that within a sphere whose radius is about 0.4 of its atom's shortest bond.", "The values with spin–orbit coupling rest on a further run, with no atom moved and the spins started along c. All the others leave it out.", "Moments that are too large can reverse the polarisation's sign, as they do in iron.", "r²SCAN puts the magnetic metals Cr, Fe and Co too low in energy beside many of their compounds, so one that has been made can seem unstable, most of all where that element is among its competing phases.", "In our tests r²SCAN made most magnetic metals' net moments too large, a few by over half. A weak moment can be several times too large, and even a large one may not be real."], "caution": "Some of these results are doubtful; see the notes after them.", "structure": {"cell": {"a": 6.891}, "sites": [["Hf", "4a", 0, 0, 0], ["V", "4c", 0.25, 0.25, 0.25], ["Fe", "16e", 0.6245, 0.6245, 0.6245]], "relaxed_in": "r²SCAN", "starting_structure": "a calculated one from the Alexandria database"}, "values": {"magnetic_order": "ferrimagnetic", "kind_of_order_is_decided_in_this_method": true, "net_moment_μB_per_formula_unit": 6.39, "magnetisation_T": 0.91, "site_moments_μB": {"Hf": -0.4, "V": -2.18, "Fe": 2.48}, "spin_polarisation_at_fermi_level_percent": -38, "with_spin_orbit": {"sizes_of_spin_moments_μB": {"Hf": 0.42, "V": 2.24, "Fe": 2.45}, "net_spin_moment_μB_per_formula_unit": 6.15}, "without_it_on_the_same_k_points": {"sizes_of_spin_moments_μB": {"Hf": 0.43, "V": 2.24, "Fe": 2.45}, "net_spin_moment_μB_per_formula_unit": 6.15}, "list_of_orders": [{"order": "the ground state's order (spins opposed in none of the Fe–Fe pairs at 2.43 Å, none at 2.45 Å and all of the Fe–V pairs at 2.86 Å)", "energy_meV_per_magnetic_atom": 0}, {"order": "spins opposed in none of the Fe–Fe pairs at 2.43 Å, half at 2.45 Å and 3/4 of the Fe–V pairs at 2.86 Å", "energy_meV_per_magnetic_atom": 129}, {"order": "spins opposed in 2/3 of the Fe–Fe pairs at 2.43 Å, none at 2.45 Å and 2/3 of the Fe–V pairs at 2.86 Å", "energy_meV_per_magnetic_atom": 155}]}, "ground_state": {"method": "r²SCAN", "program": "dft", "energy_above_hull_meV_per_atom": 83}, "notes_on_the_results": {"notes": ["By their coarse meshes of k-points, the list's energies can be several meV off.", "The polarisation is averaged over about 0.1 eV, and is negative since it favours the minority spin.", "Spins are parallel out to 2.45 Å, and opposed in all of the Fe–V pairs at 2.86 Å.", "This is the lowest state found from 13 collinear starts. The list's distances and energies, per V or Fe atom, are from rougher runs with fewer k-points, on the structure relaxed from parallel spins. Some spins of a parallel start turned over by themselves, so there is no relaxed parallel state to compare with. The list leaves out further states, from +182 up."]}}